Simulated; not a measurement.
{"formula": "Ba4N2ICl", "space_group": "R-3m", "property": "Bader charges", "method": {"name": "r²SCAN+rVV10, with Bader's analysis of the density", "program": "our DFT code", "known_error": "In our tests on over 100 crystals, our DFT code's and VASP's mean charges of an element differed by 0.01 e in the median, and by about 0.3 e at most, in perchlorates, where our DFT code's match a calculation with all the electrons."}, "notes": ["A Bader charge is not an oxidation state: in a salt it's usually smaller, and in an alloy it also counts how the atoms share the space.", "Our own script averages the atoms' charges, and gives any maximum of the density on a bond between two like atoms of a non-metal or metalloid to those atoms.", "The values leave out spin–orbit coupling.", "The remaining notes are on the crystal's structure and ground state.", "The gap in r²SCAN+rVV10 is typically 20 to 30% too narrow, by our tests."], "values": {"mean_charges_e": {"Ba": 1.34, "N": -1.86, "I": -0.79, "Cl": -0.85}, "mean_basin_volumes_Å3": {"Ba": 27.8, "N": 21.9, "I": 45.5, "Cl": 33.5}}, "structure": {"cell": {"a": 4.128, "c": 47.565}, "sites": [["Ba", "6c", 0, 0, 0.1184], ["Ba", "6c", 0, 0, 0.3905], ["N", "6c", 0, 0, 0.2455], ["I", "3a", 0, 0, 0], ["Cl", "3b", 0, 0, 0.5]], "relaxed_in": "r²SCAN+rVV10", "starting_structure": "a calculated one, made by putting other elements into a structure from the Materials Project or the Crystallography Open Database and relaxing it with the learned potential PET-OMat"}, "ground_state": {"method": "r²SCAN+rVV10", "program": "our DFT code", "energy_above_hull_meV_per_atom": 2, "magnetic_order": "none"}, "run_times": {"this_property": ["Our DFT code, r²SCAN+rVV10 single point with Bader charges (8 atoms, 196 k-points): 26 s on 4 vCPUs (Intel Xeon)."]}}